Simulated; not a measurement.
{"formula": "CoU2S5", "space_group": "C2/c", "property": "electronic permittivity and Born charges", "method": {"name": "HSE06 perturbation theory, with the ions held, on the structure from r²SCAN, in its magnetic order", "program": "dft", "known_error": "In our tests of HSE06 on 15 magnetic insulators, beside four in which it gave no value or didn't finish, the electronic permittivity was typically 6% from the measured one, and no crystal's mean error was much over 10%, except in two compounds of Eu, whose values were 20 and 51% too high."}, "notes": ["HSE06, or a U, can also open a gap in a crystal that is really a metal, and an insulator's response then doesn't apply to it.", "The structure's stability wasn't tested in HSE06.", "The remaining notes are on the crystal's structure and ground state.", "A partly filled 5f shell has several states in r²SCAN, and a calculation can end in one that is up to 0.1 eV per atom above the lowest, with another gap and another ranking of the magnetic orders.", "The ground state's moments on uranium are the spins alone, without the orbital moments that spin–orbit coupling brings. The real moments on uranium, and their order, may be quite different, or they may vanish.", "r²SCAN puts the filled 5f levels of uranium too high and the empty ones too low, which can close a gap, and then makes its magnetic order unreliable.", "r²SCAN can give a metal moments that are too large, or that the real one lacks, and can choose the wrong order."], "caution": "Some of these results are doubtful; see the notes after them.", "values": {"electronic_permittivity": null, "refractive_index": null, "principal_refractive_indices": null, "birefringence": null, "reflectance_below_the_gap": null, "electronic_polarisability_Å3_per_formula_unit": null, "electronic_permittivity_tensor": null, "born_charges_e": null}, "structure": {"cell": {"a": 14.76, "b": 6.123, "c": 7.058, "beta": 97.91}, "sites": [["Co", "4c", 0.25, 0.25, 0], ["U", "8f", 0.1087, 0.2091, 0.5832], ["S", "4e", 0, 0.0887, 0.25], ["S", "8f", 0.0966, 0.3781, 0.9277], ["S", "8f", 0.2218, 0.0689, 0.3192]], "relaxed_in": "r²SCAN", "starting_structure": "a calculated one from the Materials Project"}, "ground_state": {"method": "r²SCAN", "program": "dft", "energy_above_hull_meV_per_atom": 31, "magnetic_order": "ferromagnetic"}, "notes_on_the_results": {"notes": ["The numbers that follow are only as calculated, and are too unsure to count as results. The response to a field didn't converge with the k-points of our usual mesh, and a run on a finer one gave no result.", "Electronic permittivity ε∞, with the ions held: 9.86 along b, and from 9.67 to 10.67 in the plane of a and c, with a mean of 10.06. Well below the gap and above the vibrations, the mean gives a refractive index of 3.172, and the birefringence is 0.158.", "Born charges in e, as means over directions: Co +0.73 (principal values +0.44, +0.70 and +1.06), U +6.12 (principal values +5.52, +6.09 and +6.76), S1 −3.07 (principal values −4.26, −2.55 and −2.41), S2 −2.63 (principal values −3.90, −2.36 and −1.61), S3 −2.33 (principal values −3.12, −2.34 and −1.53).", "The crystal has no gap in r²SCAN, and a separate run found one of 1.06 eV in HSE06. That gap is without spin–orbit coupling, which could narrow or close it.", "Where the gap without exact exchange is narrow or closed, as it is here, HSE06's electronic permittivity can be far off.", "The remaining notes are on the crystal's structure and ground state.", "The ground state's bands, in r²SCAN, touch or overlap only slightly, and that functional can close a real gap."]}, "run_times": {"this_property": ["HSE06 single point (16 atoms, 30 k-points, spin-polarised): 15 min on 16 vCPUs (Intel Xeon).", "HSE06 DFPT permittivity and Born charges with their ground state (16 atoms, 30 k-points, spin-polarised): 5.0 h on 32 vCPUs (Intel Xeon).", "PBEsol+U single point, 3 runs (16 atoms, spin-polarised): from 24 s (18 k-points, light settings) to 2.4 min (36 k-points) on 4 vCPUs (Intel Xeon), summing to 3.3 min.", "PBEsol+U single point (16 atoms, 144 k-points, spin-polarised): 69 s on 16 vCPUs (Intel Xeon).", "PBEsol+U search for the lowest filling of the orbitals, 2 runs (16 atoms, 9 k-points, spin-polarised, light settings): 19 s to 2.6 min each on 4 vCPUs (Intel Xeon).", "PBEsol+U single point with band energies, 2 runs (16 atoms, 144 k-points, spin-polarised): 58 s (bands at 27 k-points) and 91 s (bands at 122 k-points) on 16 vCPUs (Intel Xeon).", "HSE06 DFPT permittivity and Born charges with their ground state, unfinished (16 atoms, 100 k-points, spin-polarised): 10 h on 32 vCPUs (Intel Xeon).", "Together these used 486 vCPU-hours."]}}